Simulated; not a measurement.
{"formula": "RuS2", "space_group": "Pa-3", "property": "self-trapping of a carrier as a small polaron", "of": {"carrier": "hole"}, "method": {"name": "r²SCAN supercell at one k-point, searched from several distortions in PBEsol, with the carrier's self-interaction avoided by taking its energy from an orbital of the distorted, neutral cell and its forces from a run with a twentieth of it", "program": "VASP 6.6.1, with our DFT code for the permittivities", "known_error": "In 34 cases in oxides and halides, of which only three were free holes, it agreed with measurement on whether a carrier traps itself."}, "caution": "Some of these results are doubtful; see the notes after them.", "values": {"trapping_energy_eV": 0.0}, "structure": {"cell": {"a": 5.632}, "sites": [["Ru", "4a", 0, 0, 0], ["S", "8c", 0.3879, 0.3879, 0.3879]], "relaxed_in": "r²SCAN", "starting_structure": "a measured one from the Crystallography Open Database"}, "ground_state": {"method": "r²SCAN", "program": "our DFT code", "energy_above_hull_meV_per_atom": 0, "magnetic_order": "none"}, "notes_on_the_results": {"notes": ["The supercell has 48 atoms, and its images lie 9.8 Å apart. In that cell, at one mean-value k-point, away from Γ, VASP relaxed five starting distortions with PBEsol, in which none bound the hole, and then the likeliest of them with r²SCAN. In r²SCAN, at that k-point, the undistorted cell's highest filled orbital is 89% on Ru and 11% on S, counting only what lies within spheres about the atoms.", "No self-trapped hole was found. From the likeliest starting structure it spread too far to count as localised in both functionals, even when the forces that it exerts on the atoms were artificially increased. So the trapping energy is given as 0. A large polaron, wider than the cell, isn't ruled out.", "A starting distortion around a single atom was calculated for Ru and S. Much of the valence-band top lies on Ru.", "The remaining notes are on the crystal's structure and ground state.", "An estimate puts this formula's other structure higher. It rests on a stored DFT result in ABINIT's r²SCAN, shifted by a fit to the scale of our DFT code's r²SCAN. Only the shift depends on a structure that a learned potential relaxed.", "At its size, the gap in r²SCAN is typically 20 to 40% too narrow, by our tests, and can be under half the real one."]}, "run_times": {"this_property": ["Our DFT code, r²SCAN single point (12 atoms, 54 k-points): 6 s on 4 vCPUs (AMD EPYC).", "Our DFT code, r²SCAN DFPT Γ-point phonons, permittivity and Born charges with their ground state (12 atoms, 128 k-points, further k-points of its own for the field's response): 30 s on 16 vCPUs (AMD EPYC)."]}}